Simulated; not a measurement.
{"formula": "CuGa3As2Te2", "space_group": "P-4m2", "property": "point defect", "of": {"defect": "Eu on Cu's site"}, "method": {"name": "r²SCAN+rVV10 supercell at one k-point, searched from several starting structures in PBEsol, corrected for its size, and set against HSE06's band edges", "program": "VASP 6.6.1, with our DFT code for the band edges and the permittivity, and pydefect 0.10.1 for the correction", "known_error": "Levels of a 4f shell weren't checked against measurement, but in r²SCAN Eu's lay 1.1 and 2.9 eV nearer the valence band, in two crystals, than an empirical model of spectra puts them; formation energies were 0.5 eV off for Schottky and Frenkel pairs, nearly all in halides, and a like calculation of neutral oxygen vacancies was 0.8 eV off."}, "notes": ["Where Eu has a partly filled d or f shell, its levels are less sure, since r²SCAN misplaces such a shell. Spin–orbit coupling is left out, though it is strong in the f shell of Eu.", "The remaining notes are on the crystal's structure and ground state.", "r²SCAN+rVV10 puts Cu's and Ag's filled d levels too high, so such a compound's gap is typically 0.6 to 1.1 eV too narrow, and can close.", "With spin–orbit coupling a gap in r²SCAN+rVV10 is usually too narrow, so it needn't be nearer the real one than the gap without."], "caution": "Some of these results are doubtful; see the notes after them.", "values": {"host_band_gap_eV": 0.93, "stable_charges": [1, 0], "further_charges_may_be_stable": true, "transition_levels": [{"charges": "+1/0", "above_valence_band_eV": null, "below_conduction_band_eV": null}], "formation_energy_with_fermi_level_at_valence_band_top_eV": {"+2": 2.23, "+1": 1.88, "0": null}, "formation_energy_with_fermi_level_in_mid_gap_eV": 2.34, "growth_for_these_energies": {"favours_the_defect": "most", "chemical_potentials_from_elements_at_0_K_eV": {"Eu": -3.52, "Cu": -0.02}, "in_equilibrium_with": ["the phases into which the crystal would decompose, in its place", "solid CuGaTe₂ from the Materials Project", "solid EuTe from the Materials Project", "solid GaTe from the Materials Project"]}, "unpaired_electrons": {"+1": 7}}, "structure": {"cell": {"a": 4.098, "c": 11.733}, "sites": [["Cu", "1a", 0, 0, 0], ["Ga", "1d", 0, 0, 0.5], ["Ga", "2f", 0.5, 0.5, 0.2653], ["As", "2g", 0, 0.5, 0.3822], ["Te", "2g", 0, 0.5, 0.8742]], "relaxed_in": "r²SCAN+rVV10", "starting_structure": "a calculated one, made by putting other elements into a structure from the Materials Project or the Crystallography Open Database and relaxing it with the learned potential PET-OMat"}, "ground_state": {"method": "r²SCAN+rVV10", "program": "our DFT code", "energy_above_hull_meV_per_atom": 16, "magnetic_order": "none"}, "notes_on_the_results": {"notes": ["Charges from +2 to 0 were calculated, in a supercell of 64 atoms whose images lie 11.6 Å apart. There, at one mean-value k-point, away from Γ, VASP relaxed ten defect structures with PBEsol, and then, with r²SCAN+rVV10, the best at each charge that the defect held. A relaxation stops, often at its first step in the second functional, once it is predicted to gain under 4 meV more in the first or 8 meV in the second, and that gain is counted. One that runs out of steps may have up to 50 meV left. The size correction (after Kumagai and Oba) uses a static permittivity of 12.3 to 12.5 by axis, from our DFT code's perturbation theory with r²SCAN. That functional gives this crystal a direct gap of only 0.42 eV, so the permittivity is a rough one, from a coarse k-mesh that avoids the points of high symmetry.", "Aligned by the mean electrostatic potential, HSE06's valence-band top lies 0.34 eV below r²SCAN+rVV10's, and its conduction-band bottom 0.20 eV above r²SCAN+rVV10's, whose gap is 0.40 eV with the supercell's settings. These values leave out spin–orbit coupling, which narrows the ground state's gap by 0.12 eV. Unless it is said below, a deep level stays put while those edges move, so its depth changes by that edge's shift.", "The level (+1/0) isn't given: a further electron may well be held like the one before it, but this method can't show how deeply. It isn't known whether the defect can turn negative.", "At a charge of +1, with seven unpaired electrons and 98% of the atoms' spin on one Eu, it has 1 Cu at 2.93 Å, 5 Te at 2.96 to 3.25 Å, 2 Ga at 3.09 Å and 1 As at 3.35 Å, where Cu had 4 Te at 2.53 Å (of which 1 Te is now 4.12 Å away), and lies 2.0 Å off the site.", "These energies put the crystal 16 meV per atom above its competing phases of other formulas, which is within the functional's error, so it is taken as level with them, which narrows the chemical potentials' range or fixes them.", "These further numbers aren't settled. A state at a charge of 0 isn't counted, since some of the charge is in a band. If it is counted, then by r²SCAN+rVV10's own states, at +2, +1 and 0, (+1/0) lies 0.25 eV inside the conduction band. A carrier in a wide orbital is counted from its band edge there, and moves with it from r²SCAN to HSE06. The energy of so spread an electron depends on the cell. At its one k-point, the perfect crystal's lowest empty level lies 0.39 eV above the conduction-band bottom.", "These numbers aren't settled, and are only for information. With the Fermi level at the valence-band top, the formation energy came out at 2.80 eV or less at a charge of 0. A bound isn't a run's energy, but that of the next charge with a weakly bound carrier added.", "At a charge of +2, where it isn't stable, the last carriers may be the band's own, which only so small a cell holds near the defect. Each charge's spin was set by Hund's rule. At a charge of +1 it has moved so far that it is really an interstitial beside a vacancy. Only the nearest neighbours are listed, so longer bonds may be left out."]}, "run_times": {"this_property": ["Our DFT code, r²SCAN single point, 2 runs (8 atoms): 11 s (50 k-points) and 14 s (196 k-points) on 4 vCPUs (AMD EPYC).", "Our DFT code, r²SCAN single point with band energies, 3 runs (8 atoms): from 11 s (147 k-points, bands at 4 k-points) to 30 s (128 k-points, bands at 85 k-points) on 4 vCPUs (AMD EPYC), summing to 54 s.", "Our DFT code, HSE06 single point with band energies (8 atoms, 147 k-points, bands at 3 k-points): 2.0 min on 16 vCPUs (AMD EPYC).", "Our DFT code, HSE06 single point (8 atoms, 147 k-points): 60 s on 16 vCPUs (AMD EPYC).", "Our DFT code, r²SCAN DFPT permittivity and Born charges with their ground state (8 atoms, 50 k-points): 6.3 min on 4 vCPUs (AMD EPYC).", "Our DFT code, r²SCAN DFPT Γ-point phonons with their ground state (8 atoms, 50 k-points): 22 min on 4 vCPUs (AMD EPYC).", "pydefect, finite-size charge corrections, 7 runs: 2 to 3 s each on 4 vCPUs (AMD EPYC), summing to 18 s.", "Its runs, timed or not, include those on the perfect crystal, and any on an element, but not those behind its hull of competing phases."]}}